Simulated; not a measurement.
{"material": "amorphous Sm₁O₁.₀₉N₀.₂₇ on monolayer MoSe₂", "family": "amorphous insulators on monolayer channels", "design": {"channel": "MoSe2", "host": "Sm", "guest": null, "share": 0.2, "nitrogen": 0.2}, "what": "one periodic stack of partly crystallised Sm₁O₁.₀₉N₀.₂₇ and monolayer MoSe₂, with two interfaces", "formula": "Mo12Sm48H8N14O55Se24", "method": "A stack is periodic, with one perfect trigonal prismatic sheet of 12 formula units between the two faces of a film of the insulator. The film was melted and quenched alone by the learned potential PET-MAD, with every mass set to 25 u, and four hydrogens on each face, which extra anions balance (two H₂O in an oxide). Restraints kept it within 21 Å, the anions apart, and each hydrogen on an anion near its face. That potential, with D3's dispersion, laid the sheet on the film and set the stack's height. Then r²SCAN+rVV10 relaxed its atoms for up to about eight steps at Γ, and r²SCAN at one other k-point lined up the sheet and the film's middle by the potentials at their atoms. The insulator's edges are medians over 6 cells of the glass alone, which PET-MAD quenched and r²SCAN relaxed. They are from PBE0 with 1/ε∞ of exact exchange, in one snapshot of PET-MAD's zero-point and 300 K vibrations. The sheet is cut from the 2H crystal, as r²SCAN+rVV10 relaxes that. Its edges are the free sheet's in HSE06, each moved as spin–orbit coupling moves r²SCAN's. The code is our DFT code, but for the crystal, the spin–orbit shifts and the glass's ε∞, which are VASP's.", "check_against_measurements": {"summary": "This method failed its check, against 20 barriers for holes by photoemission on MoS₂ and WS₂ of one or more layers. A change of insulator was 1.31 eV off (root mean square), where 0.5 was allowed and predicting no change gives 1.28. The values were 1.0 eV off, and the worst, one each of TiO₂ and ZnO, 2.5 eV. Three changes of channel on silica were 0.95 eV off, against 0.57. Six conduction edges by internal photoemission were from 0.4 eV too low to 1.4 eV too high. These figures are from before hydrogen was tethered to the anions in the melt. The channel's gap, which the barrier for electrons subtracts, is unchecked, as are the density, the permittivity and the bonds.", "properties": {}}, "known_limit": "Where our DFT code holds a lanthanide's 4f shell in the core, it uses pslibrary's PAW files with an added f projector. That projector was set by agreement with VASP, so a repeat in VASP isn't wholly independent.", "caveats": ["The barriers rest on the dipoles of the film's faces, which the potential and the assumed amount of hydrogen set, and the standard errors leave that out. The potential feels no long-range field, and nothing keeps a film unpolarised. So a stack's barriers are for the film's middle, between faces whose own can differ by 2 eV. An insulator that is grown on a sheet may meet it quite differently, and its screening of the sheet's gap isn't included.", "A stack has a gap if r²SCAN gives it over 0.3 eV at its one k-point. The others are averaged in, and the mean is unsound if they are the majority.", "The learned potential treated Sm as Y. DFT has Sm with its 4f shell in the core, so the edges leave out any 4f levels.", "By our own rule, a cell is partly crystallised if its cations' strongest Bragg peak is over half a perfect crystal's. Glassy ones have 0.15 to 0.4 of it, and some lie between.", "The hybrid's gaps of these glasses can miss those of real films by about 2 eV either way. Silica's is 9.9 eV against a measured 8.9 (Afanas'ev and Stesmans, 2000).", "The quick quench leaves defects in some films, such as molecules of water, or silicon with under four anions."], "this_stack": {"electron_barrier_ev": 2.292, "hole_barrier_ev": -0.684, "r2scan_gap_at_one_k_point_ev": 0.454}, "mean_of_all_stacks": {"electron_barrier_ev": null, "hole_barrier_ev": null, "percent_with_a_gap": 31.25}, "partly_crystallised": true, "strongest_bragg_peak_of_the_cations": 0.542, "closest_pair_across_without_hydrogen": {"atoms": "Se–O", "angstrom": 2.74}, "hydrogens_on_no_anion": 0, "quench_ps": 14.4, "structure_from_learned_potential": {"lattice_angstrom": [[11.46, 0.0, 0.0], [-5.73, 9.924, 0.0], [0.0, 0.0, 25.762]], "sites_fractional": [["Mo", 0.1663, 0.6751, 0.0614], ["Se", 0.8331, 0.3392, 0.9965], ["Se", 0.8343, 0.3395, 0.126], ["Mo", 0.3328, 0.0044, 0.0618], ["Se", 0.9991, 0.6731, 0.9975], ["Se", 0.9986, 0.6711, 0.1266], ["Mo", 0.1655, 0.1715, 0.0618], ["Se", 0.8332, 0.8387, 0.9988], ["Se", 0.8337, 0.8395, 0.127], ["Mo", 0.3345, 0.5067, 0.0617], ["Se", 0.9987, 0.1701, 0.9974], ["Se", 0.0006, 0.174, 0.1263], ["Mo", 0.4996, 0.8401, 0.063], ["Se", 0.1669, 0.5066, 0.9973], ["Se", 0.1638, 0.5048, 0.1221], ["Mo", 0.5009, 0.3406, 0.061], ["Se", 0.1659, 0.0046, 0.9978], ["Se", 0.1676, 0.0068, 0.1264], ["Mo", 0.6666, 0.6721, 0.0629], ["Se", 0.3324, 0.3405, 0.9978], ["Se", 0.3327, 0.338, 0.1253], ["Mo", 0.833, 0.0059, 0.0628], ["Se", 0.5013, 0.6746, 0.9989], ["Se", 0.499, 0.672, 0.127], ["Mo", 0.6706, 0.1724, 0.0619], ["Se", 0.3342, 0.8394, 0.9974], ["Se", 0.3318, 0.8393, 0.1269], ["Mo", 0.8327, 0.5052, 0.0617], ["Se", 0.5032, 0.1711, 0.9988], ["Se", 0.5032, 0.1743, 0.1234], ["Mo", 0.0002, 0.8389, 0.0627], ["Se", 0.6668, 0.5073, 0.9972], ["Se", 0.6657, 0.5043, 0.1264], ["Mo", 0.997, 0.3365, 0.0607], ["Se", 0.6669, 0.004, 0.998], ["Se", 0.6664, 0.0062, 0.1274], ["O", 0.7569, 0.7573, 0.6593], ["Sm", 0.3254, 0.5757, 0.6571], ["O", 0.1929, 0.3586, 0.42], ["O", 0.2085, 0.6906, 0.3893], ["N", 0.1427, 0.632, 0.669], ["Sm", 0.1732, 0.3028, 0.739], ["N", 0.3228, 0.3438, 0.8054], ["Sm", 0.8663, 0.3402, 0.4855], ["O", 0.6464, 0.6017, 0.5481], ["O", 0.7525, 0.4413, 0.496], ["Sm", 0.9021, 0.6325, 0.2849], ["O", 0.0423, 0.7364, 0.4644], ["O", 0.5376, 0.3327, 0.5967], ["Sm", 0.1788, 0.6325, 0.7553], ["Sm", 0.4359, 0.8215, 0.3892], ["Sm", 0.5213, 0.669, 0.2958], ["Sm", 0.1168, 0.1426, 0.3967], ["Sm", 0.4948, 0.6924, 0.7884], ["O", 0.9806, 0.1264, 0.863], ["Sm", 0.222, 0.6851, 0.2891], ["Sm", 0.1878, 0.141, 0.8407], ["O", 0.4632, 0.4892, 0.6576], ["Sm", 0.1068, 0.8285, 0.3871], ["Sm", 0.7277, 0.4672, 0.4035], ["O", 0.6018, 0.5113, 0.3387], ["Sm", 0.5793, 0.7063, 0.4873], ["O", 0.7151, 0.6309, 0.4465], ["N", 0.3078, 0.2427, 0.3338], ["O", 0.1984, 0.7617, 0.5603], ["O", 0.3195, 0.9595, 0.339], ["O", 0.9828, 0.9602, 0.3536], ["Sm", 0.3246, 0.8937, 0.6229], ["O", 0.0111, 0.2555, 0.3277], ["O", 0.4745, 0.6308, 0.8711], ["O", 0.2175, 0.5244, 0.2377], ["O", 0.002, 0.5175, 0.3051], ["O", 0.1939, 0.0174, 0.6232], ["O", 0.1018, 0.7963, 0.278], ["O", 0.4841, 0.0445, 0.5733], ["Sm", 0.0389, 0.5524, 0.5897], ["N", 0.3852, 0.2178, 0.8906], ["Sm", 0.8221, 0.2978, 0.3168], ["O", 0.295, 0.5158, 0.3323], ["N", 0.8695, 0.372, 0.4006], ["O", 0.7397, 0.1006, 0.2797], ["O", 0.1717, 0.3466, 0.6411], ["Sm", 0.5389, 0.971, 0.7316], ["O", 0.3003, 0.0481, 0.7985], ["O", 0.0605, 0.1391, 0.4853], ["O", 0.7072, 0.4175, 0.6941], ["O", 0.4541, 0.8025, 0.6541], ["O", 0.7692, 0.1389, 0.5145], ["Sm", 0.2023, 0.0201, 0.7239], ["O", 0.5124, 0.335, 0.43], ["Sm", 0.5195, 0.0294, 0.2828], ["Sm", 0.7897, 0.3393, 0.7606], ["Sm", 0.6207, 0.2085, 0.6282], ["N", 0.9503, 0.2765, 0.7378], ["O", 0.6411, 0.8656, 0.5514], ["Sm", 0.8899, 0.0323, 0.2886], ["Sm", 0.509, 0.4037, 0.7386], ["Sm", 0.1692, 0.0309, 0.5126], ["Sm", 0.4837, 0.4357, 0.8606], ["O", 0.7438, 0.4203, 0.2538], ["N", 0.0873, 0.4767, 0.5131], ["Sm", 0.3189, 0.2625, 0.6229], ["O", 0.3109, 0.2338, 0.7051], ["Sm", 0.2012, 0.6884, 0.4837], ["Sm", 0.8639, 0.0888, 0.7864], ["Sm", 0.5151, 0.3339, 0.2848], ["Sm", 0.4902, 0.1455, 0.8364], ["N", 0.6144, 0.3551, 0.8105], ["Sm", 0.9306, 0.2272, 0.6512], ["Sm", 0.9702, 0.8827, 0.623], ["O", 0.0069, 0.8173, 0.704], ["O", 0.44, 0.4659, 0.2446], ["Sm", 0.7709, 0.7799, 0.3814], ["Sm", 0.7996, 0.7854, 0.7441], ["O", 0.5112, 0.0184, 0.4283], ["Sm", 0.5586, 0.9854, 0.5071], ["O", 0.889, 0.6708, 0.3636], ["Sm", 0.2045, 0.335, 0.2791], ["O", 0.0844, 0.1164, 0.2508], ["Sm", 0.5289, 0.3922, 0.512], ["O", 0.5374, 0.6955, 0.3856], ["O", 0.6586, 0.1284, 0.7918], ["O", 0.8631, 0.3531, 0.614], ["O", 0.702, 0.0876, 0.665], ["Sm", 0.2078, 0.0301, 0.2811], ["Sm", 0.6612, 0.5459, 0.6253], ["O", 0.4218, 0.7698, 0.4764], ["N", 0.4442, 0.8116, 0.2996], ["Sm", 0.4201, 0.1301, 0.3948], ["Sm", 0.4148, 0.4554, 0.392], ["Sm", 0.092, 0.4533, 0.3787], ["Sm", 0.9354, 0.6076, 0.6893], ["N", 0.2116, 0.0291, 0.4312], ["N", 0.052, 0.0729, 0.7632], ["O", 0.3748, 0.8036, 0.7757], ["O", 0.7561, 0.8903, 0.4509], ["O", 0.3032, 0.2477, 0.5372], ["O", 0.4163, 0.4919, 0.4809], ["N", 0.684, 0.8884, 0.7528], ["Sm", 0.8579, 0.0083, 0.519], ["Sm", 0.6734, 0.8911, 0.6353], ["O", 0.4361, 0.057, 0.6836], ["Sm", 0.8585, 0.6686, 0.511], ["N", 0.624, 0.6026, 0.7761], ["O", 0.9589, 0.5493, 0.7666], ["O", 0.7403, 0.8095, 0.296], ["O", 0.9595, 0.8836, 0.5383], ["O", 0.8996, 0.6416, 0.6026], ["O", 0.8969, 0.0314, 0.613], ["N", 0.4072, 0.1221, 0.2416], ["O", 0.3019, 0.5422, 0.7386], ["Sm", 0.2015, 0.3589, 0.5025], ["O", 0.5975, 0.2266, 0.3324], ["H", 0.7535, 0.3957, 0.2188], ["H", 0.1819, 0.5159, 0.2031], ["H", 0.397, 0.1209, 0.2023], ["H", 0.4329, 0.4757, 0.2078], ["H", 0.6812, 0.4574, 0.8097], ["H", 0.4618, 0.6684, 0.9025], ["H", 0.3758, 0.196, 0.9291], ["H", 0.9571, 0.1415, 0.8972]]}, "structure_after_r2scan": {"lattice_angstrom": [[11.46, 0.0, 0.0], [-5.73, 9.924, 0.0], [0.0, 0.0, 25.762]], "sites_fractional": [["Mo", 0.2007, 0.7285, 0.0556], ["Se", 0.8656, 0.3915, 0.993], ["Se", 0.871, 0.3945, 0.1227], ["Mo", 0.3684, 0.0608, 0.0578], ["Se", 0.0307, 0.7257, 0.9928], ["Se", 0.0338, 0.7231, 0.1227], ["Mo", 0.1971, 0.2236, 0.057], ["Se", 0.8646, 0.8913, 0.9945], ["Se", 0.865, 0.8914, 0.1248], ["Mo", 0.368, 0.5608, 0.0561], ["Se", 0.0313, 0.2247, 0.9935], ["Se", 0.0352, 0.2291, 0.1225], ["Mo", 0.533, 0.8931, 0.0592], ["Se", 0.2013, 0.5611, 0.9909], ["Se", 0.2024, 0.5632, 0.1183], ["Mo", 0.5358, 0.392, 0.0569], ["Se", 0.1922, 0.0508, 0.9952], ["Se", 0.198, 0.0582, 0.122], ["Mo", 0.6994, 0.7261, 0.0591], ["Se", 0.3674, 0.3914, 0.9926], ["Se", 0.3653, 0.3903, 0.1192], ["Mo", 0.8669, 0.0586, 0.0593], ["Se", 0.5371, 0.731, 0.9944], ["Se", 0.5306, 0.7238, 0.1234], ["Mo", 0.7029, 0.2262, 0.0596], ["Se", 0.3706, 0.8966, 0.9924], ["Se", 0.3647, 0.8932, 0.1226], ["Mo", 0.8668, 0.5586, 0.0576], ["Se", 0.5387, 0.2258, 0.9932], ["Se", 0.5364, 0.2284, 0.1223], ["Mo", 0.0286, 0.8884, 0.0594], ["Se", 0.7008, 0.5611, 0.993], ["Se", 0.7, 0.5581, 0.1226], ["Mo", 0.0346, 0.3939, 0.0564], ["Se", 0.7006, 0.0589, 0.9946], ["Se", 0.6999, 0.0584, 0.1242], ["O", 0.752, 0.7302, 0.6674], ["Sm", 0.3212, 0.5596, 0.6631], ["O", 0.191, 0.3571, 0.4191], ["O", 0.2074, 0.6913, 0.3849], ["N", 0.1422, 0.6124, 0.6774], ["Sm", 0.1598, 0.2799, 0.761], ["N", 0.2899, 0.3057, 0.829], ["Sm", 0.8479, 0.3112, 0.4785], ["O", 0.6416, 0.5789, 0.5487], ["O", 0.741, 0.4206, 0.4902], ["Sm", 0.8562, 0.662, 0.2775], ["O", 0.0568, 0.762, 0.4651], ["O", 0.5241, 0.3072, 0.597], ["Sm", 0.1633, 0.6095, 0.7654], ["Sm", 0.4385, 0.8258, 0.3845], ["Sm", 0.5183, 0.6618, 0.2884], ["Sm", 0.1001, 0.1414, 0.3901], ["Sm", 0.483, 0.6646, 0.7988], ["O", 0.9522, 0.0761, 0.8796], ["Sm", 0.2129, 0.6883, 0.282], ["Sm", 0.1653, 0.0912, 0.858], ["O", 0.4501, 0.4576, 0.6625], ["Sm", 0.1023, 0.8245, 0.3789], ["Sm", 0.7242, 0.4613, 0.3968], ["O", 0.6062, 0.5119, 0.3291], ["Sm", 0.5757, 0.694, 0.491], ["O", 0.7186, 0.6327, 0.4463], ["N", 0.3039, 0.2409, 0.3241], ["O", 0.1953, 0.7327, 0.5644], ["O", 0.318, 0.9473, 0.3295], ["O", 0.9752, 0.9515, 0.3435], ["Sm", 0.304, 0.8694, 0.6314], ["O", 0.0033, 0.2352, 0.3228], ["O", 0.4718, 0.6091, 0.885], ["O", 0.2068, 0.5216, 0.2227], ["O", 0.0189, 0.4998, 0.2997], ["O", 0.1889, 0.9978, 0.6318], ["O", 0.078, 0.7884, 0.2734], ["O", 0.4607, 0.0196, 0.5786], ["Sm", 0.0483, 0.5124, 0.5917], ["N", 0.3853, 0.1833, 0.9058], ["Sm", 0.825, 0.3006, 0.3058], ["O", 0.294, 0.5147, 0.3264], ["N", 0.8571, 0.3567, 0.3931], ["O", 0.7411, 0.1005, 0.2636], ["O", 0.1604, 0.3695, 0.6141], ["Sm", 0.5252, 0.9472, 0.74], ["O", 0.2927, 0.021, 0.8092], ["O", 0.0461, 0.1249, 0.4818], ["O", 0.6807, 0.3808, 0.699], ["O", 0.447, 0.79, 0.6642], ["O", 0.7535, 0.1322, 0.532], ["Sm", 0.1875, 0.9945, 0.7332], ["O", 0.5064, 0.3331, 0.4234], ["Sm", 0.5183, 0.0261, 0.2685], ["Sm", 0.7749, 0.3086, 0.7675], ["Sm", 0.6142, 0.1881, 0.6334], ["N", 0.9414, 0.2494, 0.7499], ["O", 0.6302, 0.8451, 0.5583], ["Sm", 0.8836, 0.0234, 0.2764], ["Sm", 0.4939, 0.3645, 0.7437], ["Sm", 0.1546, 0.0029, 0.5036], ["Sm", 0.476, 0.407, 0.8729], ["O", 0.7517, 0.4375, 0.2459], ["N", 0.0647, 0.4621, 0.5048], ["Sm", 0.3073, 0.2363, 0.6232], ["O", 0.2747, 0.2153, 0.7104], ["Sm", 0.1958, 0.6808, 0.4816], ["Sm", 0.8428, 0.0521, 0.7999], ["Sm", 0.5108, 0.3333, 0.2735], ["Sm", 0.4809, 0.1017, 0.8508], ["N", 0.5942, 0.3135, 0.8197], ["Sm", 0.9302, 0.2104, 0.6611], ["Sm", 0.9647, 0.8563, 0.6267], ["O", 0.0043, 0.7881, 0.7088], ["O", 0.4302, 0.4671, 0.2338], ["Sm", 0.768, 0.7864, 0.3834], ["Sm", 0.7954, 0.7484, 0.7546], ["O", 0.5052, 0.0198, 0.431], ["Sm", 0.5445, 0.9686, 0.5119], ["O", 0.8807, 0.6669, 0.3607], ["Sm", 0.1942, 0.3338, 0.271], ["O", 0.078, 0.1123, 0.2362], ["Sm", 0.5175, 0.3681, 0.5101], ["O", 0.5391, 0.6943, 0.3796], ["O", 0.6563, 0.0946, 0.8049], ["O", 0.8623, 0.3513, 0.6344], ["O", 0.7022, 0.0716, 0.6746], ["Sm", 0.1972, 0.0246, 0.2733], ["Sm", 0.6522, 0.5212, 0.6284], ["O", 0.4175, 0.7579, 0.4732], ["N", 0.4485, 0.8105, 0.2911], ["Sm", 0.4174, 0.1282, 0.3862], ["Sm", 0.4082, 0.4514, 0.3882], ["Sm", 0.0887, 0.455, 0.3762], ["Sm", 0.9224, 0.5679, 0.6891], ["N", 0.2041, 0.0298, 0.4205], ["N", 0.0391, 0.0352, 0.7796], ["O", 0.363, 0.7845, 0.7884], ["O", 0.7399, 0.8963, 0.4527], ["O", 0.2904, 0.2186, 0.5353], ["O", 0.4081, 0.4771, 0.4823], ["N", 0.6728, 0.854, 0.7586], ["Sm", 0.8508, 0.001, 0.5266], ["Sm", 0.6693, 0.8694, 0.6457], ["O", 0.4376, 0.0553, 0.6916], ["Sm", 0.8615, 0.6481, 0.5128], ["N", 0.6068, 0.5628, 0.786], ["O", 0.9374, 0.5255, 0.7735], ["O", 0.751, 0.7865, 0.2822], ["O", 0.9451, 0.866, 0.5394], ["O", 0.8967, 0.621, 0.6025], ["O", 0.8953, 0.0137, 0.6204], ["N", 0.3969, 0.1134, 0.2277], ["O", 0.2935, 0.5167, 0.7477], ["Sm", 0.1908, 0.3443, 0.5063], ["O", 0.5918, 0.2208, 0.3211], ["H", 0.7823, 0.425, 0.2124], ["H", 0.1149, 0.4877, 0.2115], ["H", 0.3671, 0.1367, 0.1938], ["H", 0.4032, 0.4888, 0.2015], ["H", 0.6605, 0.4162, 0.8178], ["H", 0.4157, 0.6267, 0.9078], ["H", 0.3385, 0.1844, 0.9385], ["H", 0.928, 0.1038, 0.911]]}, "definitions": "The barrier for holes is the channel's valence edge less the insulator's, and that for electrons is the insulator's conduction edge less the channel's. By our own rule, the glass's valence edge passes over one filled level for every 20 anions, which in oxides usually puts it 0.2 to 0.7 eV under the highest, and with nitrogen can put it further. Its conduction edge passes over up to as many empty levels that are spread over fewer than ten atoms.", "notes_on_the_results": {"why_null": "Most of this design's stacks have no gap, so charge can cross their interfaces and pin the line-up. The mean barriers are left null, as are those of each stack with no gap."}, "run_times": ["r²SCAN and HSE06 on the channel in our DFT code, 2 runs (3 to 12 atoms): 10 to 58 s each on 16 vCPUs (AMD EPYC).", "melt, quench and vibrations of the glass with PET-MAD, 6 runs (97 atoms): 1,543 to 2,017 s each on 4 vCPUs (AMD EPYC).", "r²SCAN relaxation of the glass in our DFT code, 6 runs (97 atoms): 235 to 1,047 s each on 16 vCPUs (AMD EPYC, Intel Xeon).", "levels of the glass in our DFT code, once with HSE06 and twice with dielectric-dependent PBE0, 6 runs (97 atoms): 273 to 784 s each on 16 vCPUs (AMD EPYC, Intel Xeon).", "melt and quench of the film with PET-MAD, 16 runs (125 atoms): 688 to 2,457 s each on 4 vCPUs (AMD EPYC, Intel Xeon).", "relaxation of the sheet on the film with PET-MAD and D3, 16 runs (161 atoms): 268 to 718 s each on 4 vCPUs (AMD EPYC).", "r²SCAN+rVV10 relaxation of the stack in our DFT code, 16 runs (161 atoms): 120 to 409 s each on 16 vCPUs (AMD EPYC, Intel Xeon)."]}